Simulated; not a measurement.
{"formula": "K3Bi2PuS6", "space_group": "C2/m", "property": "electric field gradients and quadrupole couplings", "method": {"name": "r²SCAN+rVV10", "program": "dft", "known_error": "In our tests on 74 crystals, none a known magnet or with a U, 83 quadrupole couplings lay typically 10% from the measured ones, but small ones can be far off, and in four salts with nearly degenerate d orbitals Fe's Mössbauer splittings were mostly 1.6 to 3 times too large."}, "notes": ["The gradients are for atoms at rest. Vzz is the tensor's principal value of largest size. A coupling is the size of eQVzz/h, for the isotope's tabulated quadrupole moment Q (Stone, IAEA, INDC(NDS)-0833, 2021, and for Bi arXiv:2503.19488). A site's number counts its element's sites in the structure's order. The gradients are calculated with harder PAW data than usual, which can change the gradients at elements other than Bi by about a tenth.", "Spin–orbit coupling is left out, which can move the gradients at and beside Bi and Pu. In our tests it moved some heavy elements' by next to nothing, and Bi's in Bi₂Se₃ by over half.", "The gradients are those of the magnetic state, whose order, uneven filling of the orbitals or slight distortion can give a site a gradient or an asymmetry that the structure's symmetry forbids. Where it makes a site's atoms differ, the largest is given. An NQR line leaves out the hyperfine field of that order, which would split it.", "The remaining notes are on the crystal's structure and ground state.", "A partly filled 5f shell has several states in r²SCAN, and a calculation can end in one that is up to 0.1 eV per atom above the lowest, with another gap and another ranking of the magnetic orders.", "r²SCAN puts the filled 5f levels of plutonium too high and the empty ones too low, so the real gap may be much wider than r²SCAN's.", "The ground state's two gaps alone don't show whether spin–orbit coupling has inverted the bands.", "With spin–orbit coupling a gap in r²SCAN+rVV10 is usually too narrow, unless the bands are inverted, so it needn't be nearer the real one than the gap without.", "r²SCAN+rVV10 can choose the wrong magnetic order, or give one to a crystal that really has none."], "caution": "The crystal's structure or ground state is in some doubt; see the notes after the results.", "values": {"sites": {"K1": {"Vzz_1e21_V_per_m2": -1.48, "asymmetry": 0.21, "isotope": "39K", "quadrupole_coupling_size_MHz": 2.15, "highest_NQR_line_MHz": 1.08}, "K2": {"Vzz_1e21_V_per_m2": -1.4, "asymmetry": 0.09, "isotope": "39K", "quadrupole_coupling_size_MHz": 2.04, "highest_NQR_line_MHz": 1.02}, "Bi": {"Vzz_1e21_V_per_m2": -2.22, "asymmetry": 0.01, "Vzz_axis": "at 54° to its shortest bond (to S)", "isotope": "209Bi", "quadrupole_coupling_size_MHz": 22.7, "highest_NQR_line_MHz": 3.78}, "Pu": {"Vzz_1e21_V_per_m2": null}, "S1": {"Vzz_1e21_V_per_m2": -6.42, "asymmetry": 0.12, "isotope": "33S", "quadrupole_coupling_size_MHz": 10.8, "highest_NQR_line_MHz": 5.4}, "S2": {"Vzz_1e21_V_per_m2": -5.45, "asymmetry": 0.13, "isotope": "33S", "quadrupole_coupling_size_MHz": 9.14, "highest_NQR_line_MHz": 4.58}}}, "structure": {"cell": {"a": 7.156, "b": 12.364, "c": 7.662, "beta": 108.19}, "sites": [["K", "2a", 0, 0, 0], ["K", "4g", 0, 0.3312, 0], ["Bi", "4h", 0, 0.1665, 0.5], ["Pu", "2d", 0, 0.5, 0.5], ["S", "4i", 0.2389, 0, 0.713], ["S", "8j", 0.2359, 0.3348, 0.7104]], "relaxed_in": "r²SCAN+rVV10", "starting_structure": "a calculated one from the Alexandria database"}, "ground_state": {"method": "r²SCAN+rVV10", "program": "dft", "energy_above_hull_meV_per_atom": 0, "magnetic_order": "antiferromagnetic"}, "notes_on_the_results": {"notes": ["In 10²¹ V/m², Vzz comes out as +10.1 (asymmetry 0.34) at Pu. That isn't given as a value, since the f shell may be partly filled, and this calculation can't be relied on for which of its orbitals are filled.", "By Löwdin's projections, Bi's p orbital along the axis of Vzz holds 0.72 electrons, and the two across it 0.69 each on average. These counts move charge from anions to cations, so they compare only between sites with like neighbours, and to about 0.03 electron. In our tests an imbalance of under 0.2 electron followed the gradient poorly.", "The remaining notes are on the crystal's structure and ground state.", "The ground state's moments on plutonium are the spins alone, without the orbital moments that spin–orbit coupling brings. The real moments on plutonium, and their order, may be quite different, or they may vanish."]}, "run_times": {"this_property": ["r²SCAN+rVV10 single point with electric field gradients (24 atoms, 64 k-points, spin-polarised, 800 eV cutoff): 12 min on 32 vCPUs (Intel Xeon).", "r²SCAN+rVV10 single point (24 atoms, 64 k-points, spin-polarised): 2.4 min on 16 vCPUs (Intel Xeon).", "Together these used 6.9 vCPU-hours."]}}